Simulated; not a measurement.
{"formula": "Sc3SnB", "space_group": "Pm-3m", "property": "plasma frequency and Fermi velocity", "method": {"name": "r²SCAN", "program": "The DFT code and BoltzTraP2 26.3.1", "known_error": "In our tests on 28 metals, its plasma frequencies missed the measured ones by 13% in the median and were mostly too high, most of all in the magnets Fe and FeSn, at 1.7 and 2.6 times the measured."}, "notes": ["BoltzTraP2 interpolated the bands from 1240 irreducible k-points. The sums over the Fermi surface are at 300 K, without spin–orbit coupling. The plasma frequency is Drude's, unscreened. All electrons are taken to have one mean free path λ, which isn't calculated. Correlations that make electrons heavier are left out."], "caution": "Some of these results are doubtful; see the notes after them.", "structure": {"cell": {"a": 4.647}, "sites": [["Sc", "3c", 0, 0.5, 0.5], ["Sn", "1a", 0, 0, 0], ["B", "1b", 0.5, 0.5, 0.5]], "relaxed_in": "r²SCAN", "starting_structure": "a measured one from the Crystallography Open Database"}, "values": {"plasma_frequency_eV": 1.48, "rms_fermi_velocity_1e5_m_per_s": 2.59, "resistivity_times_mean_free_path_1e-16_ohm_m2": 62.7}, "ground_state": {"method": "r²SCAN", "program": "dft", "energy_above_hull_meV_per_atom": 0, "magnetic_order": "none"}, "notes_on_the_results": {"notes": ["These figures aren't quite converged: between the two densest k-meshes that were used, the plasma frequency differs by 4%.", "A check of the slopes at some points suggests that the interpolation makes the plasma frequency about 3% too low.", "In this method it has few carriers, whose number rests on a slight overlap of the bands, so these figures are only rough.", "The remaining notes are on the crystal's structure and ground state.", "Its volume ends 5% larger than in the measured structure from which it began, which is beyond the usual error."]}, "run_times": {"this_property": ["r²SCAN single point with band energies, 7 runs (5 atoms, 500 k-points): from 4 s (bands at 40 k-points) to 10 s (bands at 320 k-points) on 4 vCPUs (AMD EPYC), summing to 51 s.", "r²SCAN single point with band energies, 2 runs (5 atoms, 500 k-points): 5 s (bands at 489 k-points) and 9 s (bands at 1,240 k-points) on 16 vCPUs (AMD EPYC).", "BoltzTraP2, band interpolation and Boltzmann transport, 5 runs (5 atoms, 5 bands): from 3 s (204 irreducible k-points) to 23 s (1,240 irreducible k-points) on 4 vCPUs (Intel Xeon), summing to 41 s.", "Together these used 9.9 vCPU-minutes."]}}